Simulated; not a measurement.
{"formula": "CuCrSnTe4", "space_group": "Imma", "property": "magnetic ground state among collinear orders", "method": {"name": "r²SCAN+rVV10", "program": "dft", "known_error": "On metals of V to Ni other than oxides and halides in our tests, it told rightly whether a magnet has a net moment or is an antiferromagnet in 82 of 96, made strong magnets' net moments 14% too large on average, and gave moments to 13 of 22 that have no magnetic order. Its competing phases and elements may have used any of our builds. Put on one zero, their energies agreed within 0.13 meV per atom in nine of ten, but about one magnetic run in fifty ended in another state."}, "notes": ["The moments are spins alone, and a site's is that within a sphere whose radius is about 0.4 of its atom's shortest bond.", "A label such as Te1 counts that element's sites, in the structure's order.", "The values with spin–orbit coupling rest on a further run, with no atom moved and the spins started along c. All the others leave it out.", "Plain r²SCAN's moments in the antiferromagnetic metals that we tested were about right where the measured ones are large, but 1 to 2 μB too high where those are about 2 μB or less. Plain r²SCAN also gives moments, small or large, to many metals that have no magnetic order."], "caution": "Some of these results are doubtful; see the notes after them.", "values": {"magnetic_order": "antiferromagnetic", "kind_of_order_is_decided_in_this_method": true, "net_moment_μB_per_formula_unit": 0.0, "site_moments_μB": {"Cr": [3.13, -3.13], "Te1": [0.09, -0.09], "Te2": [0.04, -0.04]}, "with_spin_orbit": {"sizes_of_spin_moments_μB": {"Cr": 3.13}}, "without_it_on_the_same_k_points": {"sizes_of_spin_moments_μB": {"Cr": 3.12}}, "list_of_orders": [{"order": "the ground state's order (spins opposed in none of the Cr–Cr pairs at 4.06 Å and half at 7.07 Å)", "energy_meV_per_magnetic_atom": -11.2}, {"order": "spins opposed in none of the Cr–Cr pairs at 4.06 Å and all at 7.07 Å", "energy_meV_per_magnetic_atom": -4.1}, {"order": "parallel spins", "energy_meV_per_magnetic_atom": 0}, {"order": "spins opposed in half of the Cr–Cr pairs at 4.06 Å and half at 7.07 Å", "energy_meV_per_magnetic_atom": 4.7}, {"order": "spins opposed in all of the Cr–Cr pairs at 4.06 Å and all at 7.07 Å", "energy_meV_per_magnetic_atom": 19.5}]}, "structure": {"cell": {"a": 8.113, "b": 8.165, "c": 11.554}, "sites": [["Cu", "4e", 0, 0.25, 0.6303], ["Cr", "4c", 0.25, 0.25, 0.25], ["Sn", "4a", 0, 0, 0], ["Te", "8h", 0, 0.0185, 0.2528], ["Te", "8i", 0.2419, 0.25, 0.4874]], "relaxed_in": "r²SCAN+rVV10", "starting_structure": "a calculated one, made by putting other elements into a structure from the Materials Project or the Crystallography Open Database and relaxing it with the learned potential PET-OMat"}, "ground_state": {"method": "r²SCAN+rVV10", "program": "dft", "energy_above_hull_meV_per_atom": 25}, "notes_on_the_results": {"notes": ["By their coarse meshes of k-points, the list's energies can be several meV off.", "Spins are parallel out to 4.06 Å, and opposed in half of the Cr–Cr pairs at 7.07 Å and in none at 8.11 Å. The spins form alternating (011) layers, 6.7 Å apart.", "This is the lowest state found from seven collinear starts. The list's distances and energies, per Cr, are from rougher runs with fewer k-points, on the structure relaxed from parallel spins. With the full k-points, and relaxed only where that promised a gain, this state lies 9.2 meV per Cr below parallel spins. Relaxing this order promised next to no gain, so its structure is the one to which the parallel start relaxed. The list leaves out further states, from +25 up.", "Spin–orbit coupling takes the ground state's density of states at the Fermi level from 0.22 to 0.15 per eV per atom."]}}